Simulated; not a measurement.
{"formula": "LaRu2Si2N", "space_group": "I4/mmm", "property": "Bader charges", "method": {"name": "r²SCAN, with Bader's analysis of the density", "program": "our DFT code", "known_error": "In our tests on over 100 crystals, our DFT code's and VASP's mean charges of an element differed by 0.01 e in the median, and by about 0.3 e at most, in perchlorates, where our DFT code's match a calculation with all the electrons."}, "notes": ["A Bader charge is not an oxidation state: in a salt it's usually smaller, and in an alloy it also counts how the atoms share the space.", "Our own script averages the atoms' charges, and gives any maximum of the density on a bond between two like atoms of a non-metal or metalloid to those atoms.", "Electrons between the atoms, as in an electride, count as an atom's unless the density has a maximum there."], "values": {"mean_charges_e": {"La": 1.8, "Ru": -1.18, "Si": 1.41, "N": -2.26}, "mean_basin_volumes_Å3": {"La": 21.1, "Ru": 20.6, "Si": 9.0, "N": 15.8}}, "structure": {"cell": {"a": 4.103, "c": 11.423}, "sites": [["La", "2a", 0, 0, 0], ["Ru", "4d", 0, 0.5, 0.25], ["Si", "4e", 0, 0, 0.3481], ["N", "2b", 0, 0, 0.5]], "relaxed_in": "r²SCAN", "starting_structure": "a calculated one, made by putting other elements into a structure from the Materials Project or the Crystallography Open Database and relaxing it with the learned potential PET-OMat"}, "ground_state": {"method": "r²SCAN", "program": "our DFT code", "energy_above_hull_meV_per_atom": 5, "magnetic_order": "none"}, "run_times": {"this_property": ["Our DFT code, r²SCAN single point with Bader charges (6 atoms, 864 k-points): 26 s on 4 vCPUs (AMD EPYC)."]}}